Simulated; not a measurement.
{"formula": "NbCo2B", "space_group": "P2_1/c", "property": "orbital make-up of the electronic states", "method": {"name": "r²SCAN, with Löwdin's projections of the states", "program": "our DFT code", "known_error": "In our tests on 61 crystals, our DFT code and VASP agreed within 0.05 eV on a centre and 1 point on a share nine times in ten, but another choice of orbitals often changes a share by 10 to 60% of itself, and typically moves a centre by 0.1 eV, or by 0.3 for an early metal's d and 0.7 for a metal's p."}, "notes": ["Our DFT code projects the states on free atoms' orbitals, made orthogonal by Löwdin's method, and our own script averages over energy, so counts and shares are approximate.", "A shell's centre is the mean energy of the middle 80% of its filled states, over all its element's atoms, and its marks are the means around their 10% and 90% points. Its count includes its share of the bonds, so a formally empty shell has one too.", "Energies are from the Fermi level, and states are counted down to −12 eV, or −17 for Nb 4d and B 2p. A shell may have gaps between its marks, so its centre is a mean and needn't be a level. Weight in a distant band can pull a mark far out, and the centre too.", "Densities of states are of both spins, and are converged to about 5%, except beside narrow peaks and in dips. Those at the Fermi level are averaged over about 0.1 eV, so beside a steep edge they take in its tail.", "The rest of the states lies in shells that aren't named, such as most elements' outer s, or in no orbital, as between the atoms. Most metals' empty p shells aren't projected on, so their neighbours' counts and shares take in part of that weight.", "The remaining notes are on the crystal's structure and ground state.", "r²SCAN puts the magnetic metals Cr, Fe and Co too low in energy beside many of their compounds, so one that has been made can seem unstable, most of all where that element is among its competing phases.", "r²SCAN can give a metal moments that are too large, or that the real one lacks, and can choose the wrong order."], "values": {"filled_shells": {"Nb 4d": {"electrons_per_atom": 4.2, "centre_eV": -3.03, "lower_mark_eV": -6.3, "upper_mark_eV": -0.9}, "Co 3d": {"electrons_per_atom": 7.8, "centre_eV": -2.47, "lower_mark_eV": -4.6, "upper_mark_eV": -0.8}, "B 2p": {"electrons_per_atom": 2.7, "centre_eV": -4.15, "lower_mark_eV": -6.3, "upper_mark_eV": -1.4}}, "states_at_the_fermi_level_per_eV_per_atom": 0.45, "mean_states_per_eV_per_atom_in_ranges_from_the_fermi_level": {"−1.5 to 0 eV": 0.95, "−0.3 to 0 eV": 0.5, "0 to 0.3 eV": 0.38, "0 to 1.5 eV": 0.65}, "shares_at_the_fermi_level_percent": {"Co 3d": 65, "Nb 4d": 22, "B 2p": 8, "the rest": 6}, "states_at_the_fermi_level_per_eV_per_atom_of_its_element": {"Nb 4d": 0.39, "Co 3d": 0.59, "B 2p": 0.14}}, "structure": {"cell": {"a": 4.594, "b": 6.401, "c": 6.249, "beta": 110.29}, "sites": [["Nb", "4e", 0.1176, 0.2332, 0.0288], ["Co", "4e", 0.2845, 0.5565, 0.8466], ["Co", "4e", 0.3052, 0.5556, 0.3008], ["B", "4e", 0.4481, 0.7236, 0.6136]], "relaxed_in": "r²SCAN", "starting_structure": "a calculated one from the Materials Cloud three-dimensional crystals database, as copied in the data set Massive Atomic Diversity"}, "ground_state": {"method": "r²SCAN", "program": "our DFT code", "energy_above_hull_meV_per_atom": 47, "magnetic_order": "antiferromagnetic"}, "notes_on_the_results": {"notes": ["Within 1.5 eV of the Fermi level the density of states, per eV and atom and averaged over about 0.1 eV, is highest (1.33) at the lower end of that range. Within 1.5 eV of the Fermi level it is lowest (0.33) at +0.20 eV."]}, "run_times": {"this_property": ["Our DFT code, r²SCAN single point with density of states (32 atoms, 150 k-points, 1,100-point k-mesh for the density of states, spin-polarised): 7.7 min on 16 vCPUs (AMD EPYC)."]}}